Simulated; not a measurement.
{"formula": "SrZnF4", "space_group": "P2_1/c", "property": "effective masses", "method": {"name": "r²SCAN without spin–orbit coupling or phonons, as the bare bands' conductivity masses, averaged over each edge's carriers at 300 K", "program": "The DFT code and BoltzTraP2 26.3.1", "known_error": "In our tests against HSE06 with spin–orbit coupling, r²SCAN's mean masses were 8% off for the electrons of 12 semiconductors and 13% off for the holes of nine, which were mostly too light."}, "notes": ["A carrier's mass is the harmonic mean over directions.", "The distance to the next band is the least at one k-point, among the states within 0.1 eV of the edge.", "Values are capped at 50 mₑ. A heavier mass is only rough, and the interpolation's noise can make it far too light.", "Coordinates of k are in the reciprocal axes of the conventional cell.", "The remaining notes are on the crystal's structure and ground state.", "The gap of a halide in r²SCAN is typically 25 to 35% too narrow, by our tests."], "values": {"electron_mass_mₑ": 0.55, "electron_masses_by_direction_mₑ": {"along b": 0.54, "at 2° from the normal to the ab plane": 0.55, "at 2° from a": 0.58}, "electron_density_of_states_mass_mₑ": 0.55, "effective_density_of_conduction_states_at_300_K_per_cm3": 1e+19, "conduction_bottom_at": "Γ", "distance_to_the_next_conduction_band_eV": 2.34, "hole_mass_mₑ": 2.8, "hole_masses_by_direction_mₑ": {"along c": 0.98, "along b": 18, "normal to the bc plane": "over 50"}, "hole_density_of_states_mass_mₑ": 9.8, "effective_density_of_valence_states_at_300_K_per_cm3": 7.7e+20, "valence_top_at": "zone-boundary point k = (0.5, 0, 0)", "distance_to_the_next_valence_band_eV": 0.0}, "structure": {"cell": {"a": 7.609, "b": 5.563, "c": 7.981, "beta": 100.82}, "sites": [["Sr", "4e", 0.1692, 0.2307, 0.406], ["Zn", "4e", 0.3352, 0.7255, 0.1999], ["F", "4e", 0.11, 0.5076, 0.1624], ["F", "4e", 0.1568, 0.5081, 0.6364], ["F", "4e", 0.3285, 0.6637, 0.9452], ["F", "4e", 0.4357, 0.101, 0.789]], "relaxed_in": "r²SCAN", "starting_structure": "a calculated one from the Alexandria database"}, "ground_state": {"method": "r²SCAN", "program": "dft", "energy_above_hull_meV_per_atom": 16, "magnetic_order": "none"}, "notes_on_the_results": {"notes": ["The valence band comes within 0.02 eV of its top at Γ too.", "Holes, whose edge lies at the zone-boundary point k = (0.5, 0, 0): 0.98 mₑ along c, 18.0 along b and 280 normal to the bc plane, with a harmonic mean of 2.78. Their band comes within 0.02 eV of that edge at Γ, where the gap counts as direct. Their density-of-states mass, with all bands and valleys, is 9.78 mₑ. At the edge's own wavevector, the next band lies 0.25 eV lower. Among the states within 0.1 eV of the edge, that vertical distance falls to zero."]}, "run_times": {"this_property": ["r²SCAN single point with band energies, 5 runs (24 atoms, 32 k-points): from 14 s (bands at 55 k-points) to 47 s (bands at 320 k-points) on 16 vCPUs (Intel Xeon), summing to 2.0 min.", "r²SCAN single point with band energies (24 atoms, 32 k-points, bands at 1 k-point): 17 s on 4 vCPUs (Intel Xeon).", "BoltzTraP2, band interpolation and Boltzmann transport (24 atoms, 5 bands, 569 irreducible k-points): 6 s on 4 vCPUs (Intel Xeon).", "Together these used 34 vCPU-minutes."]}}